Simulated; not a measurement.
{"formula": "LaYZr2", "space_group": "P4mm", "property": "electric field gradients and quadrupole couplings", "method": {"name": "r²SCAN", "program": "dft", "known_error": "In our tests on 74 crystals, none a known magnet or with a U, 83 quadrupole couplings lay typically 10% from the measured ones, but small ones can be far off, and in four salts with nearly degenerate d orbitals Fe's Mössbauer splittings were mostly 1.6 to 3 times too large."}, "notes": ["The gradients are for atoms at rest. Vzz is the tensor's principal value of largest size. A coupling is the size of eQVzz/h, for the isotope's tabulated quadrupole moment Q (Stone, IAEA, INDC(NDS)-0833, 2021). A site's number counts its element's sites in the structure's order.", "The gradients are those of the magnetic state, whose order, uneven filling of the orbitals or slight distortion can give a site a gradient or an asymmetry that the structure's symmetry forbids. Where it makes a site's atoms differ, the largest is given. An NQR line leaves out the hyperfine field of that order, which would split it."], "caution": "Some of these results are doubtful; see the notes after them.", "values": {"sites": {"La": {"Vzz_1e21_V_per_m2": -3.4, "asymmetry": 0.01, "Vzz_axis": "along c (towards a neighbouring Zr)", "isotope": "139La", "quadrupole_coupling_size_MHz": 16.9, "highest_NQR_line_MHz": 3.63}, "Y": {"Vzz_1e21_V_per_m2": 0.48, "asymmetry": 0.04}, "Zr1": {"Vzz_1e21_V_per_m2": 11.7, "asymmetry": 0.0, "isotope": "91Zr", "quadrupole_coupling_size_MHz": 49.7, "highest_NQR_line_MHz": 14.9}, "Zr2": {"Vzz_1e21_V_per_m2": 6.75, "asymmetry": 0.0, "isotope": "91Zr", "quadrupole_coupling_size_MHz": 28.7, "highest_NQR_line_MHz": 8.62}}}, "structure": {"cell": {"a": 3.889, "c": 7.787}, "sites": [["La", "1a", 0, 0, 0], ["Y", "1b", 0.5, 0.5, 0.3308], ["Zr", "1a", 0, 0, 0.5746], ["Zr", "1b", 0.5, 0.5, 0.7383]], "relaxed_in": "r²SCAN", "starting_structure": "a calculated one from the Alexandria database"}, "ground_state": {"method": "r²SCAN", "program": "dft", "energy_above_hull_meV_per_atom": 147, "magnetic_order": "antiferromagnetic", "kind_of_order_is_decided_in_this_method": false}, "notes_on_the_results": {"notes": ["At Y, Zr1 and Zr2, a coarser mesh of k-points may change the gradient by up to a quarter, or by 0.04 × 10²¹ V/m² where it is small.", "The remaining notes are on the crystal's structure and ground state.", "The magnetic order is undecided, since the lowest states are too close to rank with confidence. Only some starts reach its moments, and DFT often gives such a metal moments that the real one lacks, so this one's may not be real."]}, "run_times": {"this_property": ["r²SCAN single point with electric field gradients, 2 runs (8 atoms, spin-polarised): 89 s (792 k-points) and 3.6 min (1,664 k-points) on 16 vCPUs (AMD EPYC)."]}}